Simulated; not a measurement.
{"series": "Guests put into the same voids of amorphous Ru₇₂B₂₈, in which only the guest changes", "guest": "Sb", "host": "amorphous Ru₇₂B₂₈", "what": "One extra Sb atom, put in turn into each cell's roomiest void and the roomiest that lies 4.5 Å or more from that, and the lowest way that was found out of the place in which it comes to rest. That can be the site of a host atom, which it has pushed away. These are single hops, often uphill or with neighbours moving too, and not a path across the film.", "method": "Plane-wave PAW DFT in our DFT code, in neutral cells at the host's own lattice, with a Gaussian smearing of 0.1 eV and no vibrational terms. r²SCAN relaxed the atoms to about 0.025 eV/Å, and ran climbing-image elastic bands to 0.06, at the one k-point (¼, ¼, ¼) and without the program's default test that a top has only one unstable direction. Its energies are single points with a search for lower electronic states, on a shifted 2×2×2 mesh, with a smooth cutoff centred on 510 eV, and are extrapolated to no smearing. PBEsol and RPBE have the same structures, scaled to the host's volume in that functional, with no relaxation or search of their own, so a very low barrier can come out negative. They start from r²SCAN's state, or for a foreign guest from V to Ni afresh, with a moment on it.", "search": "The learned potential PET-MAD-S 1.6 let the guest fall, up to six times, to any lower state that it found within 2 Å or behind a barrier under 0.3 eV. It then pulled it in up to 16 directions until it rested in a well 2 Å or more away, and relaxed up to six of those paths. r²SCAN ran up to four of the lowest. From r²SCAN's start, another learned potential then made bands to up to 32 points around the guest, and r²SCAN ran up to three of the lowest. Where r²SCAN met a lower start, both searches proposed again from there, for up to six rounds in all. r²SCAN's lowest band from the last start that moves the guest 1.8 Å or more is given, with any that ends in a well preferred. In 1 of the voids a like guest's result pointed to a much lower path or site, so its path, or its whole structure with this guest in its place, was tried too, with more rounds from any lower start. ", "definitions": "The solution energy is the cell's with the guest, less the host's and that of an atom of the guest's element. Where the host relaxed to a lower state once the guest was taken out, that state is the reference (host_settled_by_eV). The barrier is the path's top over its start, and the top over the element is the sum of those two. Any settling of the glass along the path counts in its top and end. Where the guest's resting place includes the chief moves of a still lower state, which the same cell reached once a guest was taken out in another run, that one is the reference (host_settled_in_another_run_by_eV). An element's reference is its crystal, relaxed in each functional: rhombohedral Sb. A rate is (kT/h) exp(−barrier/kT), with that prefactor assumed, for a guest that is already at the start. It ignores the hop back, and so is no rate of diffusion. Neighbours lie within 0.45 Å of the sum of the two covalent radii. Charges and volumes are Bader's, and are null where the program warned of unstable basins at or beside the guest, and for Be, whose charges proved erratic. Moments are Hirshfeld's, and in a host that is otherwise no magnet a small one on the cell alone may be an artefact. atoms_near lists those within 3.6 Å of the guest, by their x, y and z from it in Å. band is at the one k-point, and gives each image's distance of the guest from its start in Å, and its energy in eV. Of the other bands, an unfinished one was usually stopped as too high, so its top is no saddle, and one to no well ends under 0.05 eV below its top. band's_warnings are the program's own codes. estimated_change_at_a_relaxed_volume_eV comes from the pressures and the bulk modulus, and isn't included in any value.", "lab_check": "This missed its check. In 16 scored cases in Pd–Cu–Si and Fe–Ni–B glasses, the main method's mean barrier was on average 58% from the measured activation energy of diffusion (as tabulated by Faupel et al., Rev. Mod. Phys., 2003), and too low in all, where our mark was 25%. So these single hops' barriers and rates shouldn't be taken for those of long-range diffusion. Changes between guests in one glass were off by a mean of 0.84 eV, or 95% of their measured size, and 29 of the 45 over 0.3 eV had the right sign. No solution energy was checked.", "known_errors": "Sites differ, so in nitrides and carbides a case's mean solution energy has a standard error of about 0.24 eV (34% of its typical size), and its mean barrier one of 0.23 eV (18%). In other hosts those are 0.16 eV (26%) and 0.18 eV (16%). A missed path leaves a barrier too high, and a missed site leaves a solution energy too high and usually its barrier too low. A settling of the glass that no run exposed counts as binding, and leaves a solution energy too low. The later rounds of the search lowered the first round's top by over 0.1 eV in 161 of 791 voids. In 5% of hops the motion across the top is chiefly the host's, so the barrier of the guest's own step may differ. In 15 cases, a search twice as hard from another seed moved 90 solution energies by a mean of 0.24 eV (31% of their mean size): 22 down and 14 up by over 0.1 eV, and at worst by 2.0. It moved 88 barriers by a mean of 0.29 eV (22% of their mean size): 22 down and 24 up by over 0.1 eV, and at worst by 2.5. It moved those 15 cases' mean barriers by a mean of 0.16 eV (12% of their mean size). Going from the one k-point to the mesh moved 1309 barriers of voids and vacancies by a mean of 0.05 eV (5% of their mean size), and a 3×3×3 mesh then moved 16 voids' barriers by a mean of 0.02 eV (1% of their mean size). VASP's r²SCAN, on the same structures, differed from 23 barriers by a mean of 0.005 eV (0.5% of their mean size). The test of a top's order left 13 voids' barriers unchanged, 12 of them in metallic glasses. Three more, in trial cells of nitrides, gave no comparison, as the repeat found a lower start. No larger cell was tried.", "the_host": {"cells": "3 periodic cells with no surface, chosen from four or five for a low energy and no strong Bragg peak, though so small a cell can be partly ordered or demixed. Learned potentials quenched them from the melt (NEP89, under 1 GPa, at about 10, 40 and 600 K/ps). The learned PET-MAD-S 1.6 annealed each briefly and kept whichever of 270 or more local disturbances, swaps of unlike atoms among them, lowered it, and r²SCAN relaxed it to about zero stress. Such a glass can still settle further, and a deposited film can be more porous, less pure or crystalline.", "atoms_in_a_cell": {"B": 30, "Ru": 78}, "in_r²SCAN_without_spin": {"density_g_cm3": 10.73, "one_cell's_rough_bulk_modulus_GPa": 310, "states_at_the_Fermi_level_per_eV_and_atom": 0.76, "mean_Bader_charges_e": {"B": -0.12, "Ru": 0.05}}}, "over_the_voids": {"solution_energy_eV": {"count": 6, "mean": {"r²SCAN": 1.08, "PBEsol": 0.98, "RPBE": 1.07}, "r²SCAN's_range": [0.45, 1.78], "r²SCAN's_standard_error": 0.2, "methods'_agreement_beyond_0.05_eV": {"on_each_member's_sign": {"agree": 6, "disagree": 0}, "on_each_pair's_order": {"agree": 13, "disagree": 1, "too_close_to_tell": 1}}}, "barrier_eV": {"count": 6, "mean": {"r²SCAN": 2.03, "PBEsol": 2.07, "RPBE": 1.94}, "r²SCAN's_range": [1.54, 2.44], "r²SCAN's_standard_error": 0.15, "methods'_agreement_beyond_0.05_eV": {"on_each_member's_sign": {"agree": 6, "disagree": 0}, "on_each_pair's_order": {"agree": 14, "disagree": 1}}}, "top_over_the_element_eV": {"count": 6, "mean": {"r²SCAN": 3.11, "PBEsol": 3.05, "RPBE": 3.01}, "r²SCAN's_range": [2.31, 3.7], "r²SCAN's_standard_error": 0.21, "methods'_agreement_beyond_0.05_eV": {"on_each_member's_sign": {"agree": 6, "disagree": 0}, "on_each_pair's_order": {"agree": 13, "disagree": 0, "too_close_to_tell": 2}}}}, "voids": [{"cell": 1, "doubts": ["Some of these results are doubtful; see the notes after them."], "solution_energy_eV": {"r²SCAN": 0.85, "PBEsol": 0.79, "RPBE": 0.88}, "barrier_eV": {"r²SCAN": 2.44, "PBEsol": 2.45, "RPBE": 2.29}, "top_over_the_element_eV": {"r²SCAN": 3.28, "PBEsol": 3.24, "RPBE": 3.17}, "end_over_start_eV": {"r²SCAN": 1.81, "PBEsol": 1.95, "RPBE": 1.74}, "log10_of_the_hop's_rate_per_s": {"100 °C": {"r²SCAN": -20.0, "PBEsol": -20.3, "RPBE": -18.0, "spread": 2.3}, "400 °C": {"r²SCAN": -5.1, "PBEsol": -5.2, "RPBE": -4.0, "spread": 1.2}}, "in_r²SCAN": {"start's_distance_from_the_void_Å": 1.4, "at_the_start": {"neighbours": {"Ru": {"count": 10, "shortest_Å": 2.54, "mean_Å": 2.81}}, "charge_e": 0.43, "volume_Å³": 16.5, "moment_μB": 0.0}, "host_atoms_displaced_over_1_Å_at_the_start": {"B": 2, "Ru": 1}, "rise_in_the_cell's_pressure_on_insertion_GPa": 4.84, "estimated_change_at_a_relaxed_volume_eV": {"solution_energy": -0.29, "barrier": -0.15}, "at_the_top": {"neighbours": {"Ru": {"count": 9, "shortest_Å": 2.51, "mean_Å": 2.72}}, "charge_e": 0.57, "volume_Å³": 15.7, "moment_μB": 0.0}, "moving_most_across_the_top": "B, 4.4 Å from the guest", "at_the_end": {"neighbours": {"Ru": {"count": 9, "shortest_Å": 2.46, "mean_Å": 2.69}}, "charge_e": 0.62, "volume_Å³": 15.1, "moment_μB": 0.0}, "jump_Å": 2.5, "neighbours_left_behind": 5, "other_atoms_that_moved_over_1_Å": ["B 2.2", "Ru 1.6", "B 1.2", "Ru 1.2", "Ru 1.1"], "band": [[0.0, 0.0], [0.2, 0.44], [0.4, 0.85], [0.6, 0.81], [0.9, 1.27], [1.3, 1.8], [1.7, 2.01], [2.1, 2.17], [2.4, 2.36], [2.5, 2.03], [2.5, 1.76]], "other_bands'_tops_eV": ["4.40 (unfinished)"], "moved_with_spin": false, "rise_in_the_cell's_pressure_from_start_to_top_GPa": 1.11}, "notes_on_the_results": {"doubts": ["The motion across the top is chiefly that of other atoms, so the barrier of the hopping atom's own step may differ."]}}, {"cell": 1, "solution_energy_eV": {"r²SCAN": 1.49, "PBEsol": 1.38, "RPBE": 1.51}, "barrier_eV": {"r²SCAN": 2.21, "PBEsol": 2.19, "RPBE": 2.05}, "top_over_the_element_eV": {"r²SCAN": 3.7, "PBEsol": 3.57, "RPBE": 3.56}, "end_over_start_eV": {"r²SCAN": 1.32, "PBEsol": 1.46, "RPBE": 1.28}, "log10_of_the_hop's_rate_per_s": {"100 °C": {"r²SCAN": -16.9, "PBEsol": -16.7, "RPBE": -14.9, "spread": 2.0}, "400 °C": {"r²SCAN": -3.4, "PBEsol": -3.3, "RPBE": -2.2, "spread": 1.2}}, "in_r²SCAN": {"start's_distance_from_the_void_Å": 0.9, "at_the_start": {"neighbours": {"B": {"count": 1, "shortest_Å": 2.64, "mean_Å": 2.64}, "Ru": {"count": 9, "shortest_Å": 2.55, "mean_Å": 2.75}}, "charge_e": 0.59, "volume_Å³": 15.8, "moment_μB": 0.0}, "host_atoms_displaced_over_1_Å_at_the_start": {"B": 1, "Ru": 1}, "rise_in_the_cell's_pressure_on_insertion_GPa": 5.12, "estimated_change_at_a_relaxed_volume_eV": {"solution_energy": -0.32, "barrier": -0.12}, "at_the_top": {"neighbours": {"Ru": {"count": 9, "shortest_Å": 2.42, "mean_Å": 2.7}}, "charge_e": 0.58, "volume_Å³": 15.2, "moment_μB": 0.0, "atoms_near": "Ru 1.31 1.20 -1.64; Ru -1.50 -0.08 1.95; Ru -1.86 -1.60 -0.63; Ru 1.29 -2.20 -0.15; Ru 1.56 -0.85 2.03; Ru -0.86 2.65 0.10; Ru -0.87 -0.14 -2.68; Ru 0.75 1.67 2.14; B 1.56 2.44 0.22; B -2.96 0.12 0.37; B 2.61 1.13 1.10; Ru 3.18 -0.45 -0.13; B -0.59 -3.16 0.24; Ru 1.94 -1.43 -2.41; Ru -0.69 2.44 -2.47; Ru -2.88 1.54 -1.38"}, "moving_most_across_the_top": "the guest", "at_the_end": {"neighbours": {"B": {"count": 1, "shortest_Å": 2.52, "mean_Å": 2.52}, "Ru": {"count": 10, "shortest_Å": 2.5, "mean_Å": 2.64}}, "charge_e": 0.54, "volume_Å³": 14.0, "moment_μB": 0.0}, "jump_Å": 3.0, "neighbours_left_behind": 6, "other_atoms_that_moved_over_1_Å": ["B 2.5", "Ru 1.7", "Ru 1.2", "Ru 1.1"], "band": [[0.0, 0.0], [0.7, 0.45], [1.1, 1.27], [1.5, 1.29], [1.7, 1.86], [1.9, 2.19], [2.3, 1.8], [2.7, 1.53], [2.9, 1.61], [3.0, 1.45], [3.0, 1.29]], "other_bands'_tops_eV": ["2.16 (to no well)", "2.31 (unfinished)", "2.88 (unfinished)", "4.90 (unfinished)", "5.08 (unfinished)"], "moved_with_spin": false, "rise_in_the_cell's_pressure_from_start_to_top_GPa": 0.84}}, {"cell": 2, "took_the_site_of_a_host_atom": "Ru", "solution_energy_eV": {"r²SCAN": 1.78, "PBEsol": 1.84, "RPBE": 1.77}, "barrier_eV": {"r²SCAN": 1.54, "PBEsol": 1.49, "RPBE": 1.47}, "top_over_the_element_eV": {"r²SCAN": 3.32, "PBEsol": 3.33, "RPBE": 3.24}, "end_over_start_eV": {"r²SCAN": -0.22, "PBEsol": -0.3, "RPBE": -0.22}, "log10_of_the_hop's_rate_per_s": {"100 °C": {"r²SCAN": -8.0, "PBEsol": -7.2, "RPBE": -6.9, "spread": 1.1}, "400 °C": {"r²SCAN": 1.6, "PBEsol": 2.0, "RPBE": 2.2, "spread": 0.6}}, "in_r²SCAN": {"start's_distance_from_the_void_Å": 1.8, "at_the_start": {"neighbours": {"B": {"count": 1}, "Ru": {"count": 8, "shortest_Å": 2.55, "mean_Å": 2.73}}, "charge_e": 0.56, "volume_Å³": 16.3, "moment_μB": 0.0, "atoms_near": "Ru -0.87 1.44 1.92; Ru 0.61 -2.45 0.66; B 2.49 0.13 -0.84; Ru -0.01 -1.92 -1.80; Ru 0.89 0.49 -2.44; Ru -1.93 1.62 -0.81; Ru 2.44 -0.52 1.22; Ru -2.06 -1.28 1.42; B -0.01 2.36 -1.78; B -0.41 -1.52 2.59; Ru 1.94 1.91 1.64; Ru 2.13 2.34 -1.02; B 1.34 -1.71 2.54; Ru 0.00 3.34 0.17; Ru -1.64 -0.58 -2.95; Ru 0.91 0.18 3.45"}, "host_atoms_displaced_over_1_Å_at_the_start": {"B": 2, "Ru": 2}, "rise_in_the_cell's_pressure_on_insertion_GPa": 6.33, "estimated_change_at_a_relaxed_volume_eV": {"solution_energy": -0.5, "barrier": 0.04}, "at_the_top": {"neighbours": {"Ru": {"count": 8, "shortest_Å": 2.55, "mean_Å": 2.65}}, "charge_e": 0.47, "volume_Å³": 16.3, "moment_μB": 0.0}, "moving_most_across_the_top": "Ru, 2.6 Å from the guest", "at_the_end": {"neighbours": {"Ru": {"count": 9, "shortest_Å": 2.45, "mean_Å": 2.69}}, "charge_e": 0.46, "volume_Å³": 16.1, "moment_μB": 0.0}, "jump_Å": 2.5, "neighbours_left_behind": 6, "other_atoms_that_moved_over_1_Å": ["Ru 3.0", "B 1.5"], "band": [[0.0, 0.0], [0.2, 0.44], [0.5, 0.19], [0.7, 1.21], [0.9, 1.08], [1.0, 1.65], [1.6, 1.46], [1.7, 1.09], [1.8, 0.93], [2.1, 0.16], [2.5, 0.0]], "other_bands'_tops_eV": ["2.45", "3.02 (unfinished)", "3.29 (unfinished)", "3.74 (unfinished)"], "moved_with_spin": false, "rise_in_the_cell's_pressure_from_start_to_top_GPa": -0.26}}, {"cell": 2, "took_the_site_of_a_host_atom": "Ru", "solution_energy_eV": {"r²SCAN": 1.01, "PBEsol": 0.87}, "barrier_eV": {"r²SCAN": 2.35, "PBEsol": 2.61, "RPBE": 2.31}, "top_over_the_element_eV": {"r²SCAN": 3.36, "PBEsol": 3.48, "RPBE": 3.34}, "end_over_start_eV": {"r²SCAN": 2.16, "PBEsol": 2.56, "RPBE": 2.17}, "log10_of_the_hop's_rate_per_s": {"100 °C": {"r²SCAN": -18.9, "PBEsol": -22.3, "RPBE": -18.3, "spread": 4.0}, "400 °C": {"r²SCAN": -4.5, "PBEsol": -6.4, "RPBE": -4.1, "spread": 2.3}}, "in_r²SCAN": {"start's_distance_from_the_void_Å": 2.1, "at_the_start": {"neighbours": {"Ru": {"count": 10, "shortest_Å": 2.54, "mean_Å": 2.8}}, "charge_e": 0.49, "volume_Å³": 16.6, "moment_μB": 0.0, "atoms_near": "Ru 1.15 0.79 2.12; Ru 0.28 -1.90 -1.69; Ru -1.94 1.69 0.25; Ru -2.00 -1.66 0.79; Ru 2.10 0.21 -1.71; B 0.48 1.27 -2.46; Ru -1.56 0.46 -2.42; Ru -1.51 0.23 2.52; Ru 0.32 -1.93 2.20; Ru 0.71 2.84 0.40; Ru 3.04 -0.14 0.70; B -0.99 -3.24 -0.57; B 2.39 -2.17 1.27; B -3.28 0.14 1.17; Ru -0.65 2.93 -1.83"}, "host_atoms_displaced_over_1_Å_at_the_start": {"B": 2, "Ru": 2}, "rise_in_the_cell's_pressure_on_insertion_GPa": 4.97, "estimated_change_at_a_relaxed_volume_eV": {"solution_energy": -0.3, "barrier": -0.21}, "at_the_top": {"neighbours": {"Ru": {"count": 10, "shortest_Å": 2.45, "mean_Å": 2.7}}, "charge_e": 0.47, "volume_Å³": 15.4, "moment_μB": 0.0}, "moving_most_across_the_top": "Ru, 2.4 Å from the guest", "at_the_end": {"neighbours": {"Ru": {"count": 11, "shortest_Å": 2.54, "mean_Å": 2.78}}, "charge_e": 0.45, "volume_Å³": 15.9, "moment_μB": 0.0}, "jump_Å": 3.02, "neighbours_left_behind": 7, "other_atoms_that_moved_over_1_Å": ["Ru 2.0", "Ru 2.0", "Ru 1.3", "B 1.0"], "band": [[0.0, 0.0], [0.2, 0.53], [0.5, 0.72], [0.7, 0.95], [0.6, 1.0], [1.4, 2.4], [2.2, 2.56], [2.5], [2.8, 2.0], [2.9, 2.48], [3.0, 2.28]], "band's_warnings": ["neb_end_point"], "other_bands'_tops_eV": ["2.70", "2.81 (to no well)", "3.28 (unfinished)", "5.13 (unfinished)", "2.81 (unfinished)"], "moved_with_spin": false, "rise_in_the_cell's_pressure_from_start_to_top_GPa": 1.48}}, {"cell": 3, "took_the_site_of_a_host_atom": "B", "solution_energy_eV": {"r²SCAN": 0.45, "PBEsol": 0.14, "RPBE": 0.44}, "barrier_eV": {"r²SCAN": 1.86, "PBEsol": 1.92, "RPBE": 1.79}, "top_over_the_element_eV": {"r²SCAN": 2.31, "PBEsol": 2.05, "RPBE": 2.22}, "end_over_start_eV": {"r²SCAN": 0.15, "PBEsol": 0.16, "RPBE": 0.2}, "log10_of_the_hop's_rate_per_s": {"100 °C": {"r²SCAN": -12.3, "PBEsol": -13.0, "RPBE": -11.2, "spread": 1.8}, "400 °C": {"r²SCAN": -0.8, "PBEsol": -1.2, "RPBE": -0.2, "spread": 1.0}}, "host_settled_by_eV": {"r²SCAN": 0.16}, "in_r²SCAN": {"start's_distance_from_the_void_Å": 1.5, "at_the_start": {"neighbours": {"B": {"count": 1, "shortest_Å": 2.46, "mean_Å": 2.46}, "Ru": {"count": 10, "shortest_Å": 2.52, "mean_Å": 2.83}}, "charge_e": 0.62, "volume_Å³": 15.5, "moment_μB": 0.0}, "host_atoms_displaced_over_1_Å_at_the_start": {"B": 2}, "rise_in_the_cell's_pressure_on_insertion_GPa": 3.62, "estimated_change_at_a_relaxed_volume_eV": {"solution_energy": -0.22, "barrier": -0.15}, "at_the_top": {"neighbours": {"B": {"count": 2, "shortest_Å": 2.62, "mean_Å": 2.64}, "Ru": {"count": 11, "shortest_Å": 2.61, "mean_Å": 2.87}}, "charge_e": 0.53, "volume_Å³": 16.5, "moment_μB": 0.0, "atoms_near": "Ru -2.24 0.16 -1.33; B 1.71 -1.37 -1.43; Ru 2.58 -0.18 0.41; Ru 0.58 -1.79 1.84; B 1.51 0.18 2.20; Ru -2.13 1.16 1.12; Ru -0.04 2.73 0.39; Ru -0.20 -1.18 -2.55; Ru 1.85 0.65 -2.07; B -1.71 2.28 -0.79; Ru -2.36 -1.92 0.24; Ru 0.75 -2.99 -0.40; Ru -0.54 1.66 -2.65; Ru -0.18 1.63 2.79; Ru 2.13 2.22 1.77"}, "moving_most_across_the_top": "Ru, 2.8 Å from the guest", "at_the_end": {"neighbours": {"B": {"count": 1, "shortest_Å": 2.46, "mean_Å": 2.46}, "Ru": {"count": 11, "shortest_Å": 2.53, "mean_Å": 2.84}}, "charge_e": 0.69, "volume_Å³": 15.2, "moment_μB": 0.0}, "jump_Å": 2.44, "neighbours_left_behind": 6, "other_atoms_that_moved_over_1_Å": ["B 3.1", "Ru 3.1", "Ru 2.3", "Ru 2.3", "Ru 2.2", "B 1.2"], "band": [[0.0, 0.0], [0.5, 0.58], [0.8, 0.45], [0.8, 0.94], [1.0, 1.4], [1.4, 1.97], [1.8, 1.67], [1.9, 1.54], [1.9, 1.57], [2.1, 0.75], [2.4, 0.16]], "other_bands'_tops_eV": ["2.81 (unfinished)", "2.91 (unfinished)", "2.98 (unfinished)", "3.43 (unfinished)", "3.60 (unfinished)", "4.41 (unfinished)"], "moved_with_spin": false, "rise_in_the_cell's_pressure_from_start_to_top_GPa": 1.18}}, {"cell": 3, "barrier_eV": {"RPBE": 1.73}, "end_over_start_eV": {"PBEsol": 1.01, "RPBE": 0.99}, "log10_of_the_hop's_rate_per_s": {"100 °C": {"r²SCAN": -10.9, "PBEsol": -10.8, "RPBE": -10.5, "spread": 0.4}, "400 °C": {"r²SCAN": 0.0, "PBEsol": 0.0, "RPBE": 0.2, "spread": 0.2}}, "host_settled_in_another_run_by_eV": {"r²SCAN": 0.37}, "in_r²SCAN": {"start's_distance_from_the_void_Å": 1.5, "at_the_start": {"neighbours": {"Ru": {"count": 11, "shortest_Å": 2.54, "mean_Å": 2.85}}, "charge_e": 0.42, "volume_Å³": 17.2, "moment_μB": 0.0}, "host_atoms_displaced_over_1_Å_at_the_start": {"B": 7, "Ru": 1}, "rise_in_the_cell's_pressure_on_insertion_GPa": 5.39, "estimated_change_at_a_relaxed_volume_eV": {"solution_energy": -0.46, "barrier": 0.0}, "at_the_top": {"neighbours": {"B": {"count": 1, "shortest_Å": 2.39, "mean_Å": 2.39}, "Ru": {"count": 9, "shortest_Å": 2.44, "mean_Å": 2.68}}, "charge_e": 0.61, "volume_Å³": 15.2, "moment_μB": 0.0, "atoms_near": "B 1.02 -2.10 -0.51; Ru -0.97 0.24 2.23; Ru 1.18 1.87 -1.19; Ru 2.49 -0.43 -0.07; Ru -2.24 1.32 0.12; Ru -0.88 -1.84 -1.67; Ru 1.17 -0.34 -2.54; Ru 1.12 -1.79 1.90; Ru -2.36 -1.54 0.53; Ru -1.21 1.09 -2.37; B -2.58 -0.38 -1.21; Ru -0.38 3.28 0.50; B -0.50 3.03 -1.61; Ru -0.41 -3.42 0.52"}, "moving_most_across_the_top": "Ru, 2.4 Å from the guest", "at_the_end": {"neighbours": {"B": {"count": 2, "shortest_Å": 2.31, "mean_Å": 2.42}, "Ru": {"count": 10, "shortest_Å": 2.51, "mean_Å": 2.78}}, "charge_e": 0.54, "volume_Å³": 15.9, "moment_μB": 0.0}, "jump_Å": 2.34, "neighbours_left_behind": 7, "other_atoms_that_moved_over_1_Å": ["Ru 2.7"], "band": [[0.0, 0.0], [0.2, 0.33], [0.6, 0.45], [0.6, 0.45], [0.9, 0.55], [1.3, 1.27], [2.0, 1.74], [2.1, 1.57], [2.2, 1.55], [2.4, 1.39], [2.3, 1.07]], "other_bands'_tops_eV": ["2.18 (unfinished)", "2.26 (unfinished)", "5.93 (unfinished)"], "proposed_paths_that_gave_no_band": 1, "moved_with_spin": false, "rise_in_the_cell's_pressure_from_start_to_top_GPa": -0.02}}], "run_times": ["a search for paths on the learned potential PET-MAD-S 1.6 (109 atoms): 5,166 s on 16 vCPUs (Intel Xeon).", "r²SCAN relaxations and elastic bands in our DFT code, for a guest in a void, 16 runs (109 atoms): 34 to 154 s each on one H100.", "searches for saddles and their ends with a learned potential, and not DFT, 7 runs (109 atoms): 43 to 154 s each on one shared H100.", "searches for lower electronic states, and single points in r²SCAN, PBEsol and RPBE, in our DFT code, 8 runs (108 to 109 atoms): 31 to 91 s each on one H100.", "a search for paths on the learned potential PET-MAD-S 1.6, 2 runs (109 atoms): 1,228 to 1,865 s each on 4 vCPUs (AMD EPYC).", "r²SCAN relaxation of an element's crystal in our DFT code (2 atoms): 18 s on 8 vCPUs (AMD EPYC).", "PBEsol relaxation of an element's crystal in our DFT code (2 atoms): 12 s on 8 vCPUs (AMD EPYC).", "RPBE relaxation of an element's crystal in our DFT code (2 atoms): 16 s on 8 vCPUs (AMD EPYC).", "searches for lower electronic states, and single points in r²SCAN, PBEsol and RPBE, in our DFT code, 2 runs (108 atoms): 33 to 41 s each on one H200."]}